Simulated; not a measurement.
{"formula": "Ru2Rh5Pt5", "space_group": "C2/m", "property": "orbital make-up of the electronic states", "method": {"name": "r²SCAN, with Löwdin's projections of the states", "program": "our DFT code", "known_error": "In our tests on 61 crystals, our DFT code and VASP agreed within 0.05 eV on a centre and 1 point on a share nine times in ten, but another choice of orbitals often changes a share by 10 to 60% of itself, and typically moves a centre by 0.1 eV, or by 0.3 for an early metal's d and 0.7 for a metal's p."}, "notes": ["Our DFT code projects the states on free atoms' orbitals, made orthogonal by Löwdin's method, and our own script averages over energy, so counts and shares are approximate.", "A shell's centre is the mean energy of the middle 80% of its filled states, over all its element's atoms, and its marks are the means around their 10% and 90% points. Its count includes its share of the bonds, so a formally empty shell has one too.", "Energies are from the Fermi level, and states are counted down to −12 eV. A shell may have gaps between its marks, so its centre is a mean and needn't be a level. Weight in a distant band can pull a mark far out, and the centre too.", "Densities of states are of both spins, and are converged to about 5%, except beside narrow peaks and in dips. Those at the Fermi level are averaged over about 0.1 eV, so beside a steep edge they take in its tail.", "The rest of the states lies in shells that aren't named, such as most elements' outer s, or in no orbital, as between the atoms. Most metals' empty p shells aren't projected on, so their neighbours' counts and shares take in part of that weight.", "These states are calculated without spin–orbit coupling, which would split Pt 5d.", "The remaining notes are on the crystal's structure and ground state.", "The magnetic orders were compared without spin–orbit coupling, which is strong on Ru, and can change which is lowest.", "r²SCAN can give a metal moments that are too large, or that the real one lacks, and can choose the wrong order."], "structure": {"cell": {"a": 11.58, "b": 3.855, "c": 8.634, "beta": 116.5}, "sites": [["Ru", "4i", 0.0848, 0, 0.7476], ["Rh", "2a", 0, 0, 0], ["Rh", "4i", 0.1665, 0, 0.4988], ["Rh", "4i", 0.2557, 0, 0.2538], ["Pt", "2d", 0, 0.5, 0.5], ["Pt", "4i", 0.333, 0, 0.9984], ["Pt", "4i", 0.4175, 0, 0.7483]], "relaxed_in": "r²SCAN", "starting_structure": "a calculated one from the Alexandria database"}, "values": {"filled_shells": {"Ru 4d": {"electrons_per_atom": 7.1, "centre_eV": -3.11, "lower_mark_eV": -6.1, "upper_mark_eV": -0.6}, "Rh 4d": {"electrons_per_atom": 8.2, "centre_eV": -2.99, "lower_mark_eV": -5.8, "upper_mark_eV": -0.7}, "Pt 5d": {"electrons_per_atom": 8.8, "centre_eV": -4.02, "lower_mark_eV": -6.3, "upper_mark_eV": -1.1}}, "states_at_the_fermi_level_per_eV_per_atom": 1.19, "mean_states_per_eV_per_atom_in_ranges_from_the_fermi_level": {"−1.5 to 0 eV": 1.13, "−0.3 to 0 eV": 1.06, "0 to 0.3 eV": 1.47, "0 to 1.5 eV": 0.96}, "shares_at_the_fermi_level_percent": {"Rh 4d": 46, "Pt 5d": 31, "Ru 4d": 19, "the rest": 5}, "states_at_the_fermi_level_per_eV_per_atom_of_its_element": {"Ru 4d": 1.34, "Rh 4d": 1.31, "Pt 5d": 0.88}}, "ground_state": {"method": "r²SCAN", "program": "our DFT code", "energy_above_hull_meV_per_atom": 30, "magnetic_order": "antiferromagnetic"}, "notes_on_the_results": {"notes": ["Within 1.5 eV of the Fermi level the density of states, per eV and atom and averaged over about 0.1 eV, is highest (1.64) at +0.35 eV. Within 1.5 eV of the Fermi level it is lowest (0.27) at the upper end of that range."]}, "run_times": {"this_property": ["Our DFT code, r²SCAN single point with density of states (12 atoms, 10×10×10 k-mesh, 19×19×19 k-mesh for the density of states, spin-polarised): 29 min on 16 vCPUs (Intel Xeon)."]}}